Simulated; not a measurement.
{"step": "CH2C* → CHC* + H*", "face": "Ni(111)", "about": "Part of a network of reactions for the thermal atomic layer deposition of Ni on itself. The slab was cut from the crystal at rev-vdW-DF2's lattice (a = 3.497 Å), and is 6.1 Å thick, with its lowest 50% of atoms held. It's a magnet in rev-vdW-DF2, with up to 0.7 μB on an atom, and the learned potentials that proposed its structures take no spin. In rev-vdW-DF2's tests of this slab with Cl, CO and an adatom, a finer k-mesh than the energies' moved an energy of adsorption by up to 0.01 eV (0.8%), a wider cell (where the site was the same) by 0.007 eV (0.4%), and more held layers by 0.01 eV (0.6%), where the percentages are of those energies' mean size. r²SCAN+rVV10 makes the clean slab a stronger magnet than rev-vdW-DF2 does (0.81 μB an atom against 0.65), and can stand apart on it: counted from CH₄ and H₂, it puts a C atom 0.48 eV higher, against at most 0.13 on the pure metals without spin.", "method": "Plane-wave PAW DFT in our DFT code. rev-vdW-DF2 made the structures and vibrations, from starts that learned potentials proposed, and r²SCAN+rVV10, optB88-vdW and RPBE are single points on those structures. optB88-vdW is close kin to rev-vdW-DF2, so their agreement shows little, and RPBE has no dispersion, so it binds large fragments too weakly. A star marks what is adsorbed. Each fragment is alone in its cell on a clean face, where a film that grows is crowded and rough. Energies are electronic, with no zero-point energy unless they say so. The slab is Ni64, with its lowest 32 atoms held, in a cell of 0.85 nm² by 22.5 Å, with a dipole correction. Its k-mesh is 2×2 shifted for structures and 3×3 shifted for energies, which are extrapolated from a Gaussian smearing of 0.2 eV. Each energy had a search for lower electronic states. rev-vdW-DF2's also tested for a magnet, and the other methods have spin only where it found one. Wavenumbers are with the slab held still, so by the reduced mass the stretch of a bond to one of its atoms is too low, by up to about half where that atom is much the lighter. Reactants and products are each at their lowest found, and apart, from runs that aren't among those timed here. Atoms count as bonded within 1.22 times the sum of their covalent radii plus 0.1 Å, and hollows of different stacking aren't told apart.", "search": "The learned potential PET-MAD began 18 scans and 40 guesses with the bonds half made, and refined the lowest, which it also tried at 24 other places. Another learned potential climbed from 32 copies of the lowest tops. DFT tried 3 of the lowest paths, and a lower one may exist. Moves between sites and conformers are taken to be faster than the step. One calculator jumped between all these structures, which is the likely cause of any warning on its trajectory's energy.", "known_errors": ["Against 15 barriers of small molecules on Ru, Rh, Ir and NiAl, derived from measurements (three are those of functionals that match molecular beams, one of them RPBE), the mean absolute error was 0.41 eV (46% of the mean size) in rev-vdW-DF2, 0.50 (55%) in r²SCAN+rVV10, 0.35 (39%) in optB88-vdW and 0.16 (18%) in RPBE. On average rev-vdW-DF2 put the 7 from the gas 0.56 eV (77%) too low, the 5 splittings on the surface 0.29 eV (31%) too low and the 3 recombinations 0.28 eV (22%) too high. In rev-vdW-DF2, 29 differences between them of over 0.2 eV (0.87 on average) were 58% off, and 86% had the right sign. So rev-vdW-DF2 missed our pass mark (0.2 eV and 25%, with differences under 50% off and 85% right in sign). RPBE met it. Trends between faces are barely tested. No measured case had a halogen, a precursor or a large ligand, or was on Mo or a silicide.", "A random 162 steps were searched again on PET-MAD alone, about three times as hard and from another seed. In rev-vdW-DF2 its top was over 0.1 eV lower (about 14% of a typical barrier) in 24, and that much higher in 11. Only 10 of the lower ones were converged saddles that lead to the products, and those were at most 0.5 eV lower.", "As a test of the program alone, VASP made r²SCAN+rVV10 single points on the same structures for 1099 steps of smaller fragments without spin. Its barriers differed from our DFT code's by a mean 0.004 eV (0.6% of their mean size), and by at most 0.03."], "outcome": "The top is a saddle that was converged on DFT's forces, with a negative curvature along its mode. DFT relaxations from its two sides gave the structures before and after it. Those could stop at 0.05 eV/Å, so either may be a shelf and no true minimum.", "top_above_the_reactants_eV": {"rev-vdW-DF2": 0.84, "r²SCAN+rVV10": 0.75, "optB88-vdW": 0.96, "RPBE": 1.01, "range": "0.26 eV, 29% of their mean size (0.21 eV without RPBE)"}, "reaction_energy_eV": {"rev-vdW-DF2": -0.03, "r²SCAN+rVV10": -0.11, "optB88-vdW": 0.08, "RPBE": 0.16, "range": "0.27 eV, of values near zero (0.19 eV without RPBE)", "signs": "differ"}, "rates": {"about": "By transition-state theory, at kT/h over the highest in free energy of the top and the two sides, with no tunnelling, diffusion or count of equivalent paths. Where two fragments meet, a constant is per site, and is to be multiplied by both coverages. The adsorbate's atoms vibrate harmonically on a rigid slab, with imaginary modes and those under 50 cm⁻¹ raised to that, which understates the entropy of what is loosely bound.", "°C": [200, 300, 400], "forward": {"rev-vdW-DF2_zero_point_change_to_the_top_eV": -0.16, "rev-vdW-DF2_prefactor_over_the_top_at_300_°C_per_s": "5.0e+12", "log10_rate_constant_per_s": {"rev-vdW-DF2": [5.4, 6.7, 7.6], "r²SCAN+rVV10": [6.3, 7.5, 8.3], "optB88-vdW": [4.1, 5.6, 6.7], "RPBE": [3.6, 5.2, 6.4], "range": [2.7, 2.3, 1.9], "range_without_RPBE": [2.2, 1.9, 1.6]}}, "backward": {"rev-vdW-DF2_zero_point_change_to_the_top_eV": -0.03, "rev-vdW-DF2_prefactor_over_the_top_at_300_°C_per_s": "9.1e+12", "log10_rate_constant_per_s": {"rev-vdW-DF2": [3.9, 5.5, 6.7], "r²SCAN+rVV10": [4.0, 5.6, 6.8], "optB88-vdW": [3.7, 5.4, 6.5], "RPBE": [4.2, 5.8, 6.9], "range": [0.5, 0.4, 0.4], "range_without_RPBE": [0.3, 0.2, 0.3]}}}, "in_rev-vdW-DF2": {"apart": {"CH2C*": "C to 3 Ni; C to 1 Ni", "CHC*": "C to 3 Ni (×2)", "H*": "H to 3 Ni"}, "along_the_path": {"before": {"eV_against_the_top_on_the_structures_mesh": -0.81, "parting_C2–H3_Å": 1.09, "bonded": "C to 3 Ni; C to 1 Ni"}, "top": {"eV_against_the_top_on_the_structures_mesh": 0.0, "parting_C2–H3_Å": 1.34, "bonded": "C to 3 Ni (×2); H to 2 Ni"}, "after": {"eV_against_the_top_on_the_structures_mesh": -0.4, "parting_C2–H3_Å": 2.18, "bonded": "C to 3 Ni (×2); H to 3 Ni"}}, "at_the_top": {"bonds_to_the_slab_Å": {"C1–Ni(s)": [1.79, 1.89, 1.93], "C2–Ni(s)": [2.06, 2.16, 2.19], "H3–Ni(s)": [1.74, 1.81]}, "own_bonds_Å": {"C1–C2": 1.39, "C2–H3": 1.34, "C2–H4": 1.1}, "bader_charge_e": -0.64, "bader_charges_e": {"C1": -0.45, "C2": -0.28, "H3": -0.03, "H4": 0.11}, "work_function_eV": {"clean": 5.33, "with_it": 4.96}, "d_band_centre_of_the_bonded_atoms_when_clean_eV": -1.46, "moment_of_the_cell_μB": {"clean": 41.45, "with_it": 39.85}, "largest_move_of_a_slab_atom_Å": 0.12, "wavenumbers_cm-1": "499i 241 293 394 452 507 793 847 1073 1258 1325 3031", "structure_Å": "C1 0.00 0.00 1.18; C2 -1.12 -0.70 1.60; H3 -2.28 -0.12 1.25; H4 -1.32 -1.08 2.61; Ni(s) 1.23 0.76 0.11; Ni(s) -0.04 -1.51 0.04; Ni(s) -1.33 0.84 0.06; Ni(s) -2.51 -1.41 0.11"}}, "run_times": ["a search for a fragment's poses with the learned potential PET-MAD (68 atoms): 141 s on 16 vCPUs (AMD EPYC).", "a search for a step's saddles with the learned potential PET-MAD (68 atoms): 926 s on 16 vCPUs (Intel Xeon).", "rev-vdW-DF2 search for a saddle and its ends in our DFT code, with the learned potential PET-MAD choosing the steps, 2 runs (68 atoms): 528 to 2,450 s each on 16 vCPUs (AMD EPYC, Intel Xeon).", "rev-vdW-DF2 relaxation of a slab in our DFT code (64 atoms): 78 s on 16 vCPUs (AMD EPYC).", "rev-vdW-DF2 single point on a slab in our DFT code, with a search for lower electronic states, 3 runs (64 to 68 atoms): 145 to 264 s each on 16 vCPUs (AMD EPYC, Intel Xeon).", "r²SCAN+rVV10 single point on a slab in our DFT code, with a search for lower electronic states, 2 runs (64 to 68 atoms): 368 to 550 s each on 16 vCPUs (AMD EPYC, Intel Xeon).", "optB88-vdW single point on a slab in our DFT code, with a search for lower electronic states, 2 runs (64 to 68 atoms): 158 to 186 s each on 16 vCPUs (AMD EPYC).", "RPBE single point on a slab in our DFT code, with a search for lower electronic states, 2 runs (64 to 68 atoms): 209 to 316 s each on 16 vCPUs (Intel Xeon).", "searches for saddles and their ends with a learned potential, and not DFT (68 atoms): 17 s on one shared H100.", "rev-vdW-DF2 force constants of an adsorbate by finite differences in our DFT code (68 atoms): 388 s on 16 vCPUs (AMD EPYC)."]}